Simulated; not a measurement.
{"subject": "A step of wet etching: the Ge–Ge bond of GeH₃–GeH₃, attacked in water by HO₂⁻, as an oxidant, with 3 further water molecules", "context": "The cluster is a free molecule that stands for one site of germanium, with no lattice to hold it. The etchant is met in the SC-1 clean. Clusters and etchants are crossed systematically, so this needn't be a workable etch, and one step's rate isn't a film's etch rate.", "cluster_smiles": "[GeH3:1][GeH3:2]", "etchant_smiles": "[O-:3][OH:4]", "numbered_atoms": "1 is the centre, 2 leaves it, and 3 or an atom like it attacks, and parts from 4. Protons on N, O, S and halogens are free to move, so the names are of the starting forms.", "total_charge": -1, "method": {"search": "A learned potential (OrbMol-v2), with a correction for the solvent that we fitted to DFT, searched at random for the complexes, intermediates and saddles, with protons passing directly or by way of the other molecules. It kept only paths on which the named etchant breaks the named bond, though a water may bind the centre too, and which leave the cluster's other bonds whole. So an attack by another of the molecules, on another bond or on a capping group may be faster. Most of that search ran on a quicker network that we taught to copy the potential, which then refined the lowest. All structures are closed shells, so no path by way of radicals, or of the solid's own electrons and holes, was searched.", "structures_and_vibrations": "B3LYP-D4 in PySCF, in a C-PCM continuum of water with SMD's radii (but at least 2 Å for metals), then converged the lowest candidates, followed each saddle downhill to both its ends by relaxations in short steps, and gave the vibrations, by differences of its forces. Its basis is def2-SVP on H to F, and def2-TZVP on heavier atoms without the main groups' f functions, with diffuse functions on N, chalcogens and halogens. Every structure, vibration and energy here is from DFT or beyond. ", "energies": "Final energies are single points by PySCF, in the def2-TZVPD basis with density fitting, in SMD's continuum of water at 25 °C, with SMD18's radii for Br and I and at least 2 Å for each metal. Elements past Kr have def2's scalar-relativistic core potentials, and there is no other relativity, no spin–orbit coupling and no counterpoise correction. The second continuum is C-PCM, with 1.2 times the van der Waals radii (1.32 Å for H, and at least 2.4 Å for metals) and no surface tensions. The values in a vacuum are on the same structures. There most ions with two or more negative charges don't bind their last electrons, which only the basis holds in. CCSD(T) is a composite estimate of its basis limit in a vacuum, with ωB97M-V's solvation energy added: Hartree–Fock in quadruple zeta, MP2's correlation extrapolated from triple and quadruple zeta (both by PySCF), and Psi4's DLPNO-CCSD(T) less its local MP2 in triple zeta, with its normal cut-offs, but for a tight one on pairs and looser ones on triples. The bases are jun-cc-pV(n+d)Z for H, B to F and Al to Cl, cc-pwCVnZ for the d block, and aug-cc-pwCVnZ less its highest diffuse shell for the heavier p block, with core potentials from Cu on. The d block's outer cores and the heavier p block's d shells are correlated, and other cores are frozen. On 14 small reactions of ours, the local approximation was 0.014 eV (0.6% of their mean size) from canonical CCSD(T) on average, and at most 0.04 eV (3%), and bound every complex a little too weakly.", "charges_and_bond_orders": "Charges, Wiberg's bond orders (both in intrinsic atomic orbitals) and frontier levels are ωB97M-V's in SMD. Atoms are numbered by their lines in that point's own structure, and angles are in degrees.", "free_energies": "A free energy adds to each method's energy the zero-point and thermal terms of a rigid rotor and harmonic oscillator, with Grimme's free-rotor entropy for soft modes, at 1 mol/L. Each state is the lowest arrangement that was found for it, with no symmetry number or entropy of conformers, so values are for one bond. Changes of conformer and of hydrogen bonds, the moves of protons away from an intermediate's centre or within the reactants' and products' complexes, and a metal's uptake of water are all taken to be fast.", "barriers_and_rates": "The barrier is the largest rise in free energy along the path, from the separate reactants, their complex, or any intermediate that is reached before that rise's top. B3LYP-D4, with estimated thermal terms, judges which minima off the path are so reached. But where such a minimum seemed deep enough to raise the barrier, and its way in lay within about 30 kJ/mol of that top, ωB97M-V at 25 °C settles it for all methods. Every method's barrier is along the path that is lowest by ωB97M-V, which needn't be its own lowest. Rates are Eyring's, with no tunnelling or recrossing. The continuum is that of pure water at 25 °C at every temperature, which is a rough stand-in for a hot or concentrated bath, and its own entropy is counted in the energy. Bringing molecules together costs a gas's entropy here, so a barrier from the separate reactants probably grows too fast with temperature, by roughly 15 kJ/mol in 100 K, and these rates give no reliable activation energy."}, "known_errors": "These calculations missed their check against measurements, in every method. On 31 measured rates of molecules in water, ωB97M-V's barriers are 13 kJ/mol (17%) off on average, which is over a hundredfold in rate. It orders 49 of 53 clearly different pairs of molecules' rates rightly, but its differences are about as far off as the measured ones are large. Against 19 etch rates of Si, Ge and their compounds, each taken as one site's barrier, it's 27 kJ/mol (30%) off, and orders only 16 of 21 clear pairs rightly, so it doesn't predict selectivities. Its 22 activation energies are 30 kJ/mol (51%) too low on average. No molecule tested an oxidation, fluoride's attack on Si, or any bond of Si or Ge but Si–O, and nothing tested HfO₂, ZrO₂, a low-k film or any III–V compound but AlN. For bonds of Ge, ωB97M-V rightly makes SiGe slower than Si in TMAH, but with a barrier 40 kJ/mol (46%) too high. That of Ge in H₂O₂ is 57 (83%) too high, which wrongly makes it slower than Si there, though it really etches far faster. In our oxidations by peroxides, ωB97M-V is on average 14 kJ/mol (about 12% of the barrier) above CCSD(T) at 100 highest saddles whose O–O is over 1.7 Å, by up to 49, but on average level with it at 292 shorter ones. So a barrier with a long O–O is probably too high, and its choice between two mechanisms with unlike O–O lengths is unreliable. The products' complex is the lowest oxidised form that was found, which may lie further steps beyond the last saddle. In our own tests, three new searches in place of the one, with an earlier and less thorough way of following them up, moved 102 barriers by 4 kJ/mol (6%) on average, 13 of them by over 10, and by at most 26. Converging and vibrating the structures again in a triple-zeta basis on every atom moved 21 smaller cases' barriers by 1.2 kJ/mol (1.4%) on average, and by at most 4. The forces leave out the grid's response. Adding it, on a finer grid, moved 34 structures' free energies by 0.3 kJ/mol on average (0.4% of a typical barrier), and by at most 3.", "separate_reactants": {"about": "The zero of every level is the cluster alone at 1 mol/L, and the etchant together with its waters at 1 mol/L, each in the continuum. The etchant's waters are arranged as in a further search, for forms with fewer hydrogen bonds, whose softer vibrations lower the free energy. ", "cluster": {"centre": "Ge1", "centre's_charge": 0.27, "centre's_neighbours": [{"atoms": "Ge1–Ge2", "group": "GeH₃, which leaves", "length_ang": 2.433, "bond_order": 1.0, "charge": 0.27}, {"atoms": "Ge1–H3", "group": "H", "length_ang": 1.543, "bond_order": 0.97, "charge": -0.09, "angle_from_the_leaving_atom": 111}, {"atoms": "Ge1–H4", "group": "H", "length_ang": 1.543, "bond_order": 0.97, "charge": -0.09, "angle_from_the_leaving_atom": 111}, {"atoms": "Ge1–H5", "group": "H", "length_ang": 1.543, "bond_order": 0.97, "charge": -0.09, "angle_from_the_leaving_atom": 111}], "highest_filled_eV": -9.832, "lowest_empty_eV": 1.434}, "etchant_with_its_waters": {"molecules": "HO₂⁻ + 3 H₂O", "highest_filled_eV": -8.871, "imaginary_modes_counted_as_real_per_cm": ["54i"]}}, "mechanism": "oxidation in one step", "lowest_path_found": [{"point": "the reactants' complex", "molecules": "Ge₂H₆ + HO₂⁻ + 3 H₂O", "free_energy_at_25_C_kJ_per_mol": {"ωB97M-V": 31.0, "PBE0-D3(BJ)": 31.3, "r²SCAN-D4": 31.0, "LC-ωPBE-D3(BJ)": 31.3, "ωB97M-V in C-PCM": 41.5}, "energy_without_thermal_terms_by_ωB97M-V_kJ_per_mol": -22.5, "centre": "Ge1", "centre's_charge": 0.26, "centre's_neighbours": [{"atoms": "Ge1–Ge2", "group": "GeH₃, which leaves", "length_ang": 2.432, "bond_order": 1.0, "charge": 0.26}, {"atoms": "Ge1–H8", "group": "H", "length_ang": 1.543, "bond_order": 0.96, "charge": -0.09, "angle_from_the_leaving_atom": 112}, {"atoms": "Ge1–H9", "group": "H", "length_ang": 1.544, "bond_order": 0.97, "charge": -0.08, "angle_from_the_leaving_atom": 110}, {"atoms": "Ge1–H10", "group": "H", "length_ang": 1.543, "bond_order": 0.97, "charge": -0.09, "angle_from_the_leaving_atom": 111}]}, {"point": "saddle 1", "what": "Between the two ends of its descents, Ge1–O3 forms, Ge2–O3 forms, Ge1–Ge2 breaks, O3–O4 breaks and H15 moves from O5 to O4.", "unstable_mode_per_cm": "528i", "that_mode_mostly_changes": ["O3–O4", "Ge1–O3", "Ge2–O3"], "free_energy_at_25_C_kJ_per_mol": {"ωB97M-V": 136.0, "PBE0-D3(BJ)": 123.7, "r²SCAN-D4": 92.9, "LC-ωPBE-D3(BJ)": 165.9, "ωB97M-V in C-PCM": 126.9}, "energy_without_thermal_terms_by_ωB97M-V_kJ_per_mol": 71.4, "centre": "Ge1", "centre's_charge": 0.34, "centre's_neighbours": [{"atoms": "Ge1–Ge2", "group": "GeH₃(O), which leaves", "length_ang": 2.58, "bond_order": 0.7, "charge": 0.39}, {"atoms": "Ge1–O3", "group": "O(Ge)(O)", "length_ang": 2.268, "bond_order": 0.3, "charge": -0.57, "hydrogen_bonds_accepted": 1, "angle_from_the_leaving_atom": 53}, {"atoms": "Ge1–H8", "group": "H", "length_ang": 1.57, "bond_order": 0.89, "charge": -0.15, "angle_from_the_leaving_atom": 98}, {"atoms": "Ge1–H9", "group": "H", "length_ang": 1.545, "bond_order": 0.95, "charge": -0.1, "angle_from_the_leaving_atom": 124}, {"atoms": "Ge1–H10", "group": "H", "length_ang": 1.547, "bond_order": 0.96, "charge": -0.11, "angle_from_the_leaving_atom": 114}], "other_changing_bonds": [{"atoms": "Ge2–O3", "length_ang": 2.163, "bond_order": 0.34}, {"atoms": "O3–O4", "length_ang": 1.708, "bond_order": 0.71}]}, {"point": "the products' complex", "molecules": "GeH₃O⁻ + GeH₄O + 3 H₂O", "free_energy_at_25_C_kJ_per_mol": {"ωB97M-V": -310.6, "PBE0-D3(BJ)": -302.3, "r²SCAN-D4": -312.9, "LC-ωPBE-D3(BJ)": -309.0, "ωB97M-V in C-PCM": -312.5}, "energy_without_thermal_terms_by_ωB97M-V_kJ_per_mol": -373.8, "centre": "Ge1", "centre's_charge": 0.79, "centre's_neighbours": [{"atoms": "Ge1–Ge2", "group": "GeH₃(O), which leaves", "length_ang": 4.622, "bond_order": 0, "charge": 0.81}, {"atoms": "Ge1–O4", "group": "O", "length_ang": 1.773, "bond_order": 0.88, "charge": -0.96, "hydrogen_bonds_accepted": 3}, {"atoms": "Ge1–H8", "group": "H", "length_ang": 1.55, "bond_order": 0.92, "charge": -0.14}, {"atoms": "Ge1–H9", "group": "H", "length_ang": 1.55, "bond_order": 0.92, "charge": -0.14}, {"atoms": "Ge1–H10", "group": "H", "length_ang": 1.55, "bond_order": 0.92, "charge": -0.14}]}], "barrier": {"at_25_C_kJ_per_mol": {"ωB97M-V": 136.0, "PBE0-D3(BJ)": 123.7, "r²SCAN-D4": 92.9, "LC-ωPBE-D3(BJ)": 165.9, "ωB97M-V in C-PCM": 126.9}, "range_over_the_methods_kJ_per_mol": 73.0, "that_range_as_percent_of_ωB97M-V's_barrier": 54, "by_ωB97M-V_it_runs": "from the separate reactants to saddle 1", "its_parts_by_ωB97M-V_kJ_per_mol": {"energy_in_a_vacuum": 8.0, "the_continuum": 63.3, "zero_point_energy": 8.2, "thermal_enthalpy": -3.0, "minus_T_times_entropy": 59.5}, "the_same_rise_by_the_structures'_B3LYP-D4_kJ_per_mol": 127.0}, "rates": [{"celsius": 25, "barrier_by_ωB97M-V_kJ_per_mol": 136.0, "log10_of_the_rate_per_second_with_1_mol_per_L_of_etchant": {"ωB97M-V": -11.0, "PBE0-D3(BJ)": -8.9, "r²SCAN-D4": -3.5, "LC-ωPBE-D3(BJ)": -16.3, "ωB97M-V in C-PCM": -9.4}, "log10_of_the_dilute_rate_constant_from_the_separate_reactants_by_ωB97M-V_L_per_mol_s": -11.0}, {"celsius": 80, "barrier_by_ωB97M-V_kJ_per_mol": 146.5, "log10_of_the_rate_per_second_with_1_mol_per_L_of_etchant": {"ωB97M-V": -8.8, "PBE0-D3(BJ)": -7.0, "r²SCAN-D4": -2.4, "LC-ωPBE-D3(BJ)": -13.2, "ωB97M-V in C-PCM": -7.5}}], "net_reaction": {"about": "That bond's reaction with the neutral reagent, between separate molecules in the continuum with no explicit water, each at 1 mol/L but for water, which is pure. The path's own products may differ from these, as by taking up water. Against eight measured equilibria, ωB97M-V's net reactions are 28 kJ/mol (109%) too favourable for the four in which HF replaces a borate's OH, and 6 (47%) off on average for the rest.", "smiles": "OO + [GeH3][GeH3] >> O + [GeH3][O][GeH3]", "free_energy_at_25_C_kJ_per_mol": {"ωB97M-V": -346.6, "PBE0-D3(BJ)": -330.4, "r²SCAN-D4": -339.3, "LC-ωPBE-D3(BJ)": -344.6, "CCSD(T)": -353.3, "ωB97M-V in C-PCM": -341.0}, "energy_without_thermal_terms_by_ωB97M-V_kJ_per_mol": -359.5}, "other_saddles_or_held_points": {"about": "These are the structures' own B3LYP-D4 energies, with no thermal terms, above the reactants' complex. None is on the paths above.", "list": [{"between": ["the reactants' complex", "an adduct"], "is_a_saddle": true, "energy_kJ_per_mol": 64.2, "changing_bonds_ang": ["Ge–O 2.30"]}, {"between": ["the reactants' complex", "an intermediate with the bond broken and a new group on the centre"], "is_a_saddle": false, "energy_kJ_per_mol": 87.8, "changing_bonds_ang": ["Ge–Ge 4.00"]}, {"between": ["an intermediate with the bond broken and a new group on the centre", "a side reaction's product"], "is_a_saddle": true, "energy_kJ_per_mol": 125.1, "changing_bonds_ang": ["Ge–H 1.74", "O–H 1.40", "O–H 1.57", "O–H 1.02"]}]}, "starts_in_the_search": 8150, "series": ["Ge–GeH₃, with H or GeH₃ on the centre, in which what changes is the number of GeH₃ groups on the centre", "Ge–GeH₃, with H or OH on the centre, in which what changes is the number of OH groups on the centre", "Ge–GeH₃, with H or F on the centre, in which what changes is the number of F groups on the centre", "MH₃–M′H₃, in which what changes is the elements M and M′", "GeH₃–GeH₃ with each etchant"], "structures_ang": {"the separate cluster": ["Ge -0.333 -0.964 0.664", "Ge 0.333 0.964 -0.664", "H 0.904 -1.778 1.098", "H -1.261 -1.890 -0.148", "H -1.086 -0.516 1.933", "H -0.903 1.782 -1.091", "H 1.267 1.886 0.146", "H 1.079 0.516 -1.937"], "the reactants' complex": ["Ge 1.764 0.165 -1.674", "Ge 2.321 -1.209 0.254", "O -1.449 0.348 0.333", "O -1.864 1.342 -0.657", "O -1.488 -1.945 -0.944", "O -3.496 0.225 1.982", "O 0.368 1.600 1.770", "H 1.118 1.501 -1.251", "H 3.039 0.493 -2.479", "H 0.784 -0.568 -2.612", "H 1.065 -1.637 1.033", "H 3.063 -2.481 -0.209", "H 3.252 -0.436 1.211", "H -1.034 1.535 -1.127", "H -0.695 -1.945 -1.500", "H -1.454 -1.059 -0.459", "H -2.710 0.291 1.353", "H -3.394 0.976 2.584", "H -0.319 1.111 1.216", "H 1.128 1.693 1.178"], "saddle 1": ["Ge -1.185 2.356 -0.771", "Ge -0.604 0.056 -1.787", "O -0.789 0.417 0.337", "O -0.836 -0.477 1.791", "O 0.009 -2.784 0.724", "O 2.655 -1.814 0.773", "O 1.831 0.857 0.912", "H -1.148 3.196 -2.097", "H -0.256 3.134 0.187", "H -2.643 2.479 -0.273", "H -1.669 -1.066 -1.748", "H 0.813 -0.545 -1.664", "H -0.655 0.544 -3.290", "H -1.801 -0.493 1.893", "H -0.356 -1.940 1.117", "H -0.289 -2.773 -0.198", "H 1.770 -2.241 0.731", "H 2.438 -0.857 0.841", "H 0.862 0.737 0.710", "H 1.855 1.212 1.813"], "the products' complex": ["Ge 0.931 -2.367 0.576", "Ge 1.293 1.570 -1.819", "O -0.133 0.481 -1.591", "O 0.050 -0.828 0.615", "O -2.417 -0.586 1.360", "O -2.519 1.471 -0.573", "O 1.067 1.134 2.021", "H 1.449 -2.640 -0.859", "H -0.005 -3.526 1.003", "H 2.139 -2.312 1.545", "H 1.226 2.712 -0.784", "H 2.579 0.741 -1.633", "H 1.164 2.110 -3.252", "H -1.450 -0.756 1.083", "H -2.907 -1.365 1.060", "H -0.035 -0.073 -0.732", "H -2.605 0.793 0.134", "H -1.677 1.213 -1.018", "H 0.693 0.369 1.475", "H 1.157 1.861 1.388"]}, "run_times": ["search by a learned potential (OrbMol-v2) plus a model of solvation, 2 runs (12 to 20 atoms): 329 to 1,605 s each on 16 vCPUs (AMD EPYC, Intel Xeon).", "convergence of saddles, with the descents to their ends, by B3LYP-D4 in C-PCM water, in PySCF, 9 runs (20 atoms): 87 to 573 s each on 8 vCPUs (AMD EPYC, Intel Xeon).", "relaxation of the lowest candidates by B3LYP-D4 in C-PCM water, in PySCF, 2 runs (20 atoms): 204 to 260 s each on 8 vCPUs (AMD EPYC).", "vibrations by B3LYP-D4 in C-PCM water, in PySCF, 3 runs (20 atoms): 325 to 525 s each on 16 vCPUs (AMD EPYC).", "search by a learned potential (OrbMol-v2) plus a model of solvation, 4 runs (3 to 9 atoms): 10 to 60 s each on 4 vCPUs (AMD EPYC).", "relaxation of the lowest candidates by B3LYP-D4 in C-PCM water, in PySCF, 5 runs (3 to 12 atoms): 17 to 139 s each on 4 vCPUs (AMD EPYC, Intel Xeon).", "vibrations by B3LYP-D4 in C-PCM water, in PySCF, 5 runs (3 to 12 atoms): 7 to 170 s each on 4 vCPUs (AMD EPYC).", "def2-TZVPD single points in PySCF, in four functionals in SMD water, and in ωB97M-V also in C-PCM and a vacuum, 8 runs (3 to 20 atoms): 18 to 534 s each on 4 vCPUs (AMD EPYC, Intel Xeon)."]}